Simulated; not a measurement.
{"formula": "Ag5(BF4)2F4", "space_group": "P-1", "property": "effective masses", "method": {"name": "r²SCAN without spin–orbit coupling or phonons, as the bare bands' conductivity masses, averaged over each edge's carriers at 300 K", "program": "The DFT code and BoltzTraP2 26.3.1", "known_error": "We have no test on magnets or on bands as narrow as its electrons' and holes', whose masses depend strongly on the functional, and whose real carriers often hop as small polarons."}, "notes": ["A carrier's mass is the harmonic mean over directions.", "The distance to the next band is the least at one k-point, among the states within 0.1 eV of the edge.", "The moments are held in their order, which a real crystal may have lost at 300 K. Another order, even of nearly the same energy, can halve or double a heavy mass.", "Values are capped at 50 mₑ. A heavier mass is only rough, and the interpolation's noise can make it far too light.", "The remaining notes are on the crystal's structure and ground state.", "r²SCAN can choose the wrong magnetic order, or give one to a crystal that really has none."], "caution": "Some of these results are doubtful; see the notes after them.", "structure": {"cell": {"a": 6.664, "b": 6.765, "c": 6.704, "alpha": 64.77, "beta": 68.29, "gamma": 71.3}, "sites": [["Ag", "1a", 0, 0, 0], ["Ag", "2i", 0.0849, 0.3416, 0.3177], ["Ag", "2i", 0.4454, 0.7853, 0.1844], ["B", "2i", 0.388, 0.7419, 0.6865], ["F", "2i", 0.0716, 0.7107, 0.2816], ["F", "2i", 0.2335, 0.8698, 0.5604], ["F", "2i", 0.193, 0.148, 0.0657], ["F", "2i", 0.2972, 0.5678, 0.8736], ["F", "2i", 0.4407, 0.8747, 0.765], ["F", "2i", 0.4206, 0.3482, 0.4526]], "relaxed_in": "r²SCAN", "starting_structure": "a calculated one from the Alexandria database"}, "values": {"electron_mass_mₑ": "over 50", "electron_masses_by_direction_mₑ": {"at 7° from b": 49, "at 15° from [1−11]": "over 50", "at 12° from [10−1]": "over 50"}, "electron_density_of_states_mass_mₑ": 19, "effective_density_of_conduction_states_at_300_K_per_cm3": 2.1e+21, "distance_to_the_next_conduction_band_of_its_spin_eV": 1.62, "hole_mass_mₑ": 15, "hole_masses_by_direction_mₑ": {"at 15° from the normal to the ab plane": 7.7, "at 17° from a": 27, "at 20° from the normal to the ac plane": 35}, "hole_density_of_states_mass_mₑ": 9.8, "effective_density_of_valence_states_at_300_K_per_cm3": 7.7e+20, "distance_to_the_next_valence_band_of_its_spin_eV": 0.03}, "ground_state": {"method": "r²SCAN", "program": "dft", "energy_above_hull_meV_per_atom": 14, "magnetic_order": "antiferromagnetic"}, "notes_on_the_results": {"notes": ["Electrons: 49.4 mₑ at 7° from b, 130 at 15° from [1−11] and 320 at 12° from [10−1], with a harmonic mean of 96. Their density-of-states mass, with all bands and valleys, is 19.0 mₑ. At the edge's own wavevector, the next band of its spin lies 2.99 eV higher. Among the states within 0.1 eV of the edge, that vertical distance falls to about 1.62 eV.", "The gap of these bands, 0.79 eV, is well under HSE06's, 2.20, so their edges may be other states than the real ones, or have other shapes.", "The magnetic cell is twice as large as the crystal's primitive cell. That folds the bands, so the next band can be the same one, brought from another wavevector.", "The remaining notes are on the crystal's structure and ground state.", "The crystal's relaxation moved far from the starting structure.", "Without a U, the gap in r²SCAN of a compound with moments on an open d shell can be several times too narrow."]}, "run_times": {"this_property": ["r²SCAN single point with band energies, 7 runs (38 atoms, 90 k-points, spin-polarised): from 30 s (bands at 1 k-point) to 2.5 min (bands at 232 k-points) on 16 vCPUs (AMD EPYC), summing to 12 min.", "BoltzTraP2, band interpolation and Boltzmann transport (38 atoms, 22 bands, 250 irreducible k-points): 6 s on 4 vCPUs (AMD EPYC).", "Together these used 3.2 vCPU-hours."]}}